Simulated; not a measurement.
{"formula": "Ta3SBr7", "space_group": "Cm", "property": "Seebeck coefficient against doping and temperature", "of": {"carriers": "electrons"}, "method": {"name": "Boltzmann equation at a constant relaxation time, on r²SCAN's bands with spin–orbit coupling and without rVV10", "program": "The DFT code and BoltzTraP2 26.3.1", "known_error": "In our tests on 18 doped crystals with gaps under 1 eV in r²SCAN, it missed 76 measured coefficients by 24 μV/K in the median, and nine in ten by under 100."}, "notes": ["BoltzTraP2 interpolated the bands from 92 k-points that symmetry leaves distinct, and misses further points near the edges by about 1 meV.", "Each mass is that of one parabolic band with as many electrons and the same conductivity or Seebeck coefficient. Those are of the electrons alone, and count the undoped crystal's own among them.", "The values without an axis are for grains of all orientations side by side. In so low a symmetry the axes are the conductivity's principal ones, which are found anew at each doping and temperature.", "While one sign of carrier conducts, the coefficient depends on how the relaxation time changes with energy, and not on its length. The second set of values has scattering in proportion to the density of states, which in doped crystals missed measurements by more, nearly always falling short, and sometimes had the wrong sign.", "The highest power factor is sought among the dopings of 10¹⁷ to 10²¹ per cm³ that give the coefficient the carriers' own sign, and leave the Fermi level within 0.5 eV of the gap.", "Doping only moves the Fermi level in the static crystal's bands, which is crude at 10²¹ per cm³. Phonon drag and polarons are left out, and whether the crystal can be so doped or so heated isn't calculated."], "caution": "Some of these results are doubtful; see the notes after them.", "structure": {"cell": {"a": 12.271, "b": 7.081, "c": 8.775, "beta": 133.88}, "sites": [["Ta", "2a", 0, 0, 0], ["Ta", "4b", 0.2015, 0.2007, 0.0014], ["S", "2a", -0.0016, 0, 0.7253], ["Br", "2a", 0.4367, 0, 0.2709], ["Br", "2a", 0.5209, 0, 0.7766], ["Br", "2a", 0.91, 0, 0.2203], ["Br", "4b", 0.1819, 0.2534, 0.2686], ["Br", "4b", 0.2736, 0.2463, 0.7758]], "relaxed_in": "r²SCAN+rVV10", "starting_structure": "a calculated one from the Materials Project"}, "values": {"net_doping_per_cm3": [1e+18, 1e+19, 1e+20, 1e+21], "seebeck_coefficient_microvolt_per_K": {"300 K": [-672, -474, -281, -111], "600 K": [-735, -542, -344, -146], "900 K": [-373, -508, -360, -156]}, "seebeck_coefficient_with_scattering_by_density_of_states_microvolt_per_K": {"300 K": [-580, -382, -195, -65], "600 K": [-693, -497, -302, -127], "900 K": [-510, -517, -344, -152]}, "seebeck_coefficient_by_axis_microvolt_per_K": {"best conducting": {"300 K": [-681, -482, -287, -106], "600 K": [-735, -540, -341, -141], "900 K": [-496, -527, -357, -152]}, "second": {"300 K": [-651, -454, -265, -118], "600 K": [-737, -546, -348, -156], "900 K": [-309, -501, -367, -165]}, "third": {"300 K": [-676, -478, -288, -124], "600 K": [-730, -548, -350, -151], "900 K": [-50, -425, -364, -161]}}, "conductivity_over_relaxation_time_1e18_per_ohm_m_s": {"300 K": [0.0089, 0.088, 0.85, 6.8], "600 K": [0.006, 0.06, 0.59, 5.0], "900 K": [0.023, 0.052, 0.45, 3.9]}, "conductivity_over_relaxation_time_by_axis_1e18_per_ohm_m_s": {"best conducting": {"300 K": [0.017, 0.17, 1.6, 13], "600 K": [0.011, 0.11, 1.1, 9.5], "900 K": [0.038, 0.095, 0.83, 7.2]}, "second": {"300 K": [0.0074, 0.073, 0.68, 4.9], "600 K": [0.0048, 0.047, 0.46, 4.0], "900 K": [0.02, 0.042, 0.36, 3.2]}, "third": {"300 K": [0.0026, 0.026, 0.25, 2.1], "600 K": [0.0019, 0.019, 0.18, 1.6], "900 K": [0.011, 0.018, 0.14, 1.3]}}, "undoped_seebeck_coefficient_microvolt_per_K": {"600 K": -430, "900 K": -320}, "undoped_seebeck_coefficient_with_scattering_by_density_of_states_microvolt_per_K": {"600 K": -706, "900 K": -490}, "undoped_seebeck_coefficient_by_axis_microvolt_per_K": {"best conducting": {"600 K": -667, "900 K": -469}, "second": {"600 K": -310, "900 K": -245}, "third": {"600 K": 110, "900 K": 28}}, "undoped_conductivity_over_relaxation_time_1e18_per_ohm_m_s": {"600 K": 0.00067, "900 K": 0.021}, "undoped_conductivity_over_relaxation_time_by_axis_1e18_per_ohm_m_s": {"best conducting": {"600 K": 0.0011, "900 K": 0.034}, "second": {"600 K": 0.00058, "900 K": 0.019}, "third": {"600 K": 0.00035, "900 K": 0.011}}, "undoped_carriers_of_each_sign_per_cm3": {"600 K": 8.2e+16, "900 K": 3.5e+18}, "fermi_level_above_the_conduction_band_bottom_eV": {"300 K": [-0.14, -0.08, -0.01, 0.07], "600 K": [-0.34, -0.22, -0.1, 0.04], "900 K": [-0.45, -0.37, -0.2, 0.0]}, "conductivity_mass_in_electron_masses": {"300 K": [3.2, 3.2, 3.3, 4.2], "600 K": [4.7, 4.7, 4.8, 5.6], "900 K": [6.2, 6.2, 6.3, 7.2]}, "seebeck_mass_in_electron_masses": {"300 K": [4.0, 4.0, 4.1, 4.1], "600 K": [3.4, 3.4, 3.4, 2.9], "900 K": [2.6, 2.6, 2.6, 2.2]}, "highest_power_factor_over_relaxation_time_1e10_W_per_m_K2_s": {"300 K": 9.6, "600 K": 12, "900 K": 10}, "doping_at_that_power_factor_per_cm3": {"300 K": 5e+20, "600 K": 6e+20, "900 K": 6e+20}, "seebeck_coefficient_at_that_power_factor_microvolt_per_K": {"300 K": -162, "600 K": -193, "900 K": -199}, "gap_of_these_bands_eV": 1.0}, "ground_state": {"method": "r²SCAN+rVV10", "program": "dft", "energy_above_hull_meV_per_atom": 0, "magnetic_order": "none"}, "notes_on_the_results": {"notes": ["The undoped crystal's own electrons and holes change the coefficient by 10 μV/K or more up to 10¹⁹ per cm³ at 900 K, and the second set's often at heavier doping and lower temperature too. Those values hang on the gap, and on giving electrons and holes the same relaxation time. r²SCAN usually makes a gap too narrow. HSE06 gives these bands a gap of 1.58 eV.", "The bands have a gap of 1.00 eV, against a gap of 1.00 eV without spin–orbit coupling.", "Within 0.3 eV of their bottom, the conduction bands have minima at the zone-boundary point k = (1, 0, −0.5) (one valley) and at Γ (one valley, in one spin–orbit branch, 0.05 eV higher). Here k is in the reciprocal axes of the conventional cell. Valleys with a barrier of under 15 meV between them count as one. Where the coupling parts the spins, a valley that is named for a point may lie beside it.", "The undoped values hang on the gap, and the coefficient above all on the assumption that electrons and holes have the same relaxation time. At 600 K they hold only for a perfect crystal, since a real one's defects can outnumber so few carriers. At 300 K the gap is too wide for the sums to give them.", "The remaining notes are on the crystal's structure and ground state.", "At its size, the gap in r²SCAN+rVV10 is typically 20 to 40% too narrow, by our tests, and can be under half the real one."]}, "run_times": {"this_property": ["r²SCAN single point, 2 runs (11 atoms): 7 s (32 k-points) and 19 s (162 k-points) on 4 vCPUs (AMD EPYC).", "r²SCAN single point with band energies (11 atoms, 32 k-points, bands at 77 k-points): 11 s on 16 vCPUs (AMD EPYC).", "r²SCAN single point with band energies, 2 runs (11 atoms, 32 k-points): 10 s (bands at 15 k-points) and 14 s (bands at 31 k-points) on 4 vCPUs (AMD EPYC).", "r²SCAN+SOC single point with band energies, 2 runs (11 atoms, 32 k-points): 20 s (bands at 50 k-points) and 37 s (bands at 82 k-points) on 16 vCPUs (AMD EPYC).", "BoltzTraP2, band interpolation and Boltzmann transport (11 atoms, 10 bands, 92 irreducible k-points): 3 s on 4 vCPUs (AMD EPYC).", "BoltzTraP2, band interpolation and search for valleys (11 atoms, 10 bands, 92 irreducible k-points): 2 s on 4 vCPUs (AMD EPYC).", "Together these used 22 vCPU-minutes."]}}